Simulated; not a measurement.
{"formula": "Zr3SnO4F6", "space_group": "Fm-3m", "property": "large polarons", "method": {"name": "r²SCAN, by Fröhlich's model and Feynman's solution of it, from the band masses, the Born charges and the vibrations at Γ", "program": "dft", "known_error": "In our tests on six simple semiconductors and halides, the electrons' coupling lay within 20% of the value that follows from measurements in five (listed by Devreese, arXiv:cond-mat/0004497) and was half of it in CuCl (whose measured phonon we took from memory), and holes, edges of d or f bands and compounds of Pb, Bi or Po weren't tested."}, "notes": ["Spin–orbit coupling is left out. Where an edge is made of the levels of Sn, other than s levels, it can change that carrier's mass severalfold, and the other values change with the mass.", "Masses are in electron masses, at the polar phonons' energy from each band edge, and α is the Fröhlich coupling. The model leaves out short-range forces, which can trap a carrier whatever its α.", "The remaining notes are on the crystal's structure and ground state.", "The gap in r²SCAN is typically 20 to 30% too narrow, by our tests."], "caution": "Some of these results are doubtful; see the notes after them.", "structure": {"cell": {"a": 10.917}, "sites": [["Zr", "24e", 0.2764, 0, 0], ["Sn", "8c", 0.25, 0.25, 0.25], ["O", "32f", 0.3831, 0.3831, 0.3831], ["F", "48h", 0, 0.1639, 0.1639]], "relaxed_in": "r²SCAN", "starting_structure": "a guess, made by putting other elements into another crystal's structure, and relaxing or resizing it with learned potentials"}, "values": {"electron_frohlich_coupling": null, "electron_polaron_binding_meV": null, "electron_polaron_mass_m_e": null, "hole_frohlich_coupling": null, "hole_polaron_binding_meV": null, "hole_polaron_mass_m_e": null, "mean_longitudinal_polar_phonon_meV": null}, "ground_state": {"method": "r²SCAN", "program": "dft", "energy_above_hull_meV_per_atom": 0, "magnetic_order": "none"}, "notes_on_the_results": {"notes": ["A vibration at Γ is imaginary, at 22i cm⁻¹, so the crystal would distort. That vibration's kinetic energy is 95% Sn.", "ε∞ is 4.22. What follows is for the undistorted crystal, and leaves out any vibration that stays imaginary with the long wave's own field. By the others, 1/ε∞ − 1/ε₀, as a mean over directions, is 0.226. The longitudinal polar modes that screen most lie between 10 and 79 meV. One mean stands for them only roughly. Of all this, only ε∞ counts as a value.", "Electrons, at X: the conductivity mass is 1.1, and α uses ⟨√m⟩² = 1.4. Summed over the polar modes, α is 5.03, and with a mean phonon of 44 meV the length √(ħ/2mω) is 8.0 Å. The polaron is bound by 239 meV, and its mass is 8.8. With the band's anisotropy, the coupling is taken to add to the polaron's mass as α = 6.21 would in a round band. By direction and band, the masses run from about 0.53 to 3.0 or more, so one mass stands for them only roughly. The polaron's mass is unsure, since at so strong a coupling it rises steeply with any error in α, and the carrier may trap itself. None of these numbers for the electrons counts as a value, since the crystal would distort.", "Holes, at Γ: the conductivity mass is 0.83, and α uses ⟨√m⟩² = 0.83. Summed over the polar modes, α is 3.94, and with a mean phonon of 44 meV the length √(ħ/2mω) is 10.2 Å. The polaron is bound by 184 meV, and its mass is 2.1. None of these numbers for the holes counts as a value, since the crystal would distort."]}, "run_times": {"this_property": ["r²SCAN DFPT Γ-point phonons, permittivity and Born charges with their ground state (28 atoms, 3×3×3 k-mesh, further k-points of its own for the field's response): 78 s on 16 vCPUs (Intel Xeon).", "r²SCAN DFPT Γ-point phonons with their ground state (28 atoms, 5×5×5 k-mesh): 3.5 min on 16 vCPUs (Intel Xeon).", "r²SCAN single point with band energies, 2 runs (28 atoms, 3×3×3 k-mesh): 11 s (bands at 56 k-points) and 16 s (bands at 49 k-points) on 16 vCPUs.", "Together these used 83 vCPU-minutes."]}}